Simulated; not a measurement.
{"formula": "Y2O3", "space_group": "Ia-3", "property": "a dopant's or impurity's charge states, levels and formation energy", "of": {"defect": "interstitial Mn"}, "series": ["Guests between the atoms in Y2O3 (Ia-3)", "Mn between the atoms in different crystals"], "results": {"r²SCAN": {"method": {"name": "r²SCAN supercell at one k-point, searched from several starting structures in PBEsol, corrected for its size, and set against HSE06's band edges, with the energies of the states that are stable or nearly so from a larger supercell of 160 atoms", "program": "VASP 6.6.1 for the supercells and the alignment of the band edges, and our DFT code for the host's permittivities, gap in HSE06 and competing phases, with our own scripts for the search, the relaxations and the size correction", "known_error": "As it's run here, against 10 measured levels of interstitials (all in Si or Ge), this method was 0.08 eV off on average, or 7% of the gap (18% at worst), where guessing mid-gap is 27% off. Any that it didn't find in the gap (2) count as at its edge. That passed our mark. The tests of the method as it's run here weren't blind: the calculation, and our rules for which values count, were refined after results on those cases had been seen, though nothing was fitted to them. Formation energies were checked only for 8 interstitial 3d metals in Si, and were 0.43 eV (16%) from measured ones on average, and mostly too low.", "formation_energies": "They are VASP's, all lowered by 0.06 eV, which is our DFT code's difference from it on single points at a charge of +2, each with its own elements. That is because VASP's PAW files here are lighter. At a charge of +4 the shifted energy still lies about 0.16 eV above our DFT code's."}, "values": {"host_band_gap_in_HSE06_eV": 5.65, "stable_charges": [4, 3, 2, 1, 0, -1, -2], "transition_levels": [{"charges": "+4/+3", "above_valence_band_eV": 1.4, "below_conduction_band_eV": 4.26}, {"charges": "+3/+2", "above_valence_band_eV": 1.91, "below_conduction_band_eV": 3.74}, {"charges": "+2/+1", "above_valence_band_eV": 3.94, "below_conduction_band_eV": 1.71}, {"charges": "+1/0", "above_valence_band_eV": 4.67, "below_conduction_band_eV": 0.99}, {"charges": "0/-1", "above_valence_band_eV": 4.93, "below_conduction_band_eV": 0.73}, {"charges": "-1/-2", "above_valence_band_eV": 5.65, "below_conduction_band_eV": 0.0}], "formation_energy_with_fermi_level_at_valence_band_top_eV": {"+5": -6.46, "+4": -7.37, "+3": -5.98, "+2": -4.06, "+1": -0.12, "0": 4.55, "-1": 9.47, "-2": 15.12, "-3": 20.93}, "formation_energy_with_fermi_level_in_mid_gap_eV": 1.59, "growth_for_these_energies": {"favours_the_defect": "most", "chemical_potentials_from_elements_at_0_K_eV": {"Mn": 0.0}, "in_equilibrium_with": ["elemental Mn"]}, "unpaired_electrons": {"+4": 3, "+3": 4, "+2": 5, "+1": 4, "0": 3, "-1": 2, "-2": null}, "capture_of_a_carrier": {"charge_before": 3, "captures": "electron", "zero_phonon_line_eV": 3.74, "relaxation_energy_eV": 1.82, "mean_phonon_energy_meV": null, "huang_rhys_factor": null, "classical_barrier_to_nonradiative_capture_eV": null, "emission_peak_if_radiative_eV": 1.92, "emission_width_at_300_K_eV": null}}, "bader_charges": {"method": "Bader's partition of r²SCAN's density in our DFT code, on VASP's structures and spins, in units of e. They are usually much smaller than formal charges.", "doubt": "For this defect, or for many in silicon, our DFT code warned of the partition, or left some electrons in basins without a nucleus. So all these charges may be far off.", "by_the_cell's_charge": {"+4": {"guest": 1.85, "nearest_neighbours": [{"element": "O", "count": 6, "mean_charge": -1.32, "in_the_perfect_crystal": -1.47}]}, "+3": {"guest": 1.62, "nearest_neighbours": [{"element": "O", "count": 6, "mean_charge": -1.39, "in_the_perfect_crystal": -1.47}]}, "+2": {"guest": 1.3, "nearest_neighbours": [{"element": "O", "count": 4, "mean_charge": -1.44, "in_the_perfect_crystal": -1.47}]}, "+1": {"guest": 0.74, "nearest_neighbours": [{"element": "O", "count": 3, "mean_charge": -1.43, "in_the_perfect_crystal": -1.47}]}, "0": {"guest": 0.29, "nearest_neighbours": [{"element": "O", "count": 2, "mean_charge": -1.41, "in_the_perfect_crystal": -1.47}]}, "−1": {"guest": -0.12, "nearest_neighbours": [{"element": "O", "count": 2, "mean_charge": -1.41, "in_the_perfect_crystal": -1.47}]}, "−2": {"guest": -0.13, "nearest_neighbours": [{"element": "O", "count": 2, "mean_charge": -1.42, "in_the_perfect_crystal": -1.47}]}}}, "second_code": {"method": "Our DFT code repeated the stable states in r²SCAN as single points on VASP's structures and spins, with its own PAW files and its own energies of the elements. It then searched each for a lower electronic state, with the spin free and the atoms held. The structures, the band edges, any change in a larger supercell and any hydrogen-like estimate are taken from the first calculation, so those aren't checked.", "levels_above_valence_band": {"(+4/+3)": {"VASP_eV": 1.4, "dft_eV": 1.48, "difference_as_percent_of_the_gap": 1.5}, "(+3/+2)": {"VASP_eV": 1.91, "dft_eV": 1.99, "difference_as_percent_of_the_gap": 1.3}, "(+2/+1)": {"VASP_eV": 3.94, "dft_eV": 3.93, "difference_as_percent_of_the_gap": -0.2}, "(+1/0)": {"VASP_eV": 4.67, "dft_eV": 4.66, "difference_as_percent_of_the_gap": -0.2}, "(0/−1)": {"VASP_eV": 4.93, "dft_eV": 4.92, "difference_as_percent_of_the_gap": -0.2}, "(−1/−2)": {"VASP_eV": 5.65, "dft_eV": 5.63, "difference_as_percent_of_the_gap": -0.3}}, "formation_energy_from_the_elements_in_mid_gap": {"VASP_eV": 1.65, "dft_eV": 1.59, "difference_as_percent": -3.6}, "search_by_charge": {"+4": "It found no state more than 0.05 eV lower.", "+3": "It found no state more than 0.05 eV lower.", "+2": "It found no state more than 0.05 eV lower.", "+1": "It found no state more than 0.05 eV lower.", "0": "It found no state more than 0.05 eV lower.", "−1": "It found no state more than 0.05 eV lower.", "−2": "It found no state more than 0.05 eV lower."}}}, "HSE06": {"method": {"name": "HSE06 supercell at one k-point, with the atoms relaxed from where r²SCAN left them after a search in PBEsol, and also from where the other hybrid did, and corrected for its size, with r²SCAN's changes of energy in a larger supercell of 160 atoms", "program": "Our DFT code, after the semilocal runs in VASP 6.6.1, with our own scripts for the search, the relaxations and the size correction", "known_error": "As it's run here, against 9 measured levels of interstitials (all in Si or Ge), this method was 0.13 eV off on average, or 12% of the gap (28% at worst), where guessing mid-gap is 26% off. Any that it didn't find in the gap (2) count as at its edge. That missed our pass mark, since it lacked over a fifth of the levels. It gave no value for 1 more. The tests of the method as it's run here weren't blind: the calculation, and our rules for which values count, were refined after results on those cases had been seen, though nothing was fitted to them."}, "values": {"host_band_gap_eV": 5.65, "stable_charges": [4, 3, 2, 1, 0, -1], "transition_levels": [{"charges": "+4/+3", "above_valence_band_eV": 1.08, "below_conduction_band_eV": 4.57}, {"charges": "+3/+2", "above_valence_band_eV": 1.75, "below_conduction_band_eV": 3.9}, {"charges": "+2/+1", "above_valence_band_eV": 4.21, "below_conduction_band_eV": 1.45}, {"charges": "+1/0", "above_valence_band_eV": 4.86, "below_conduction_band_eV": 0.8}, {"charges": "0/-1", "above_valence_band_eV": 5.09, "below_conduction_band_eV": 0.56}], "capture_of_a_carrier": {"charge_before": 3, "captures": "electron", "zero_phonon_line_eV": 3.9, "relaxation_energy_eV": 1.92, "mean_phonon_energy_meV": null, "huang_rhys_factor": null, "classical_barrier_to_nonradiative_capture_eV": null, "emission_peak_if_radiative_eV": 1.98, "emission_width_at_300_K_eV": null}}}, "DD-RSH-CAM": {"method": {"name": "DD-RSH-CAM supercell at one k-point, with the atoms relaxed from where r²SCAN left them after a search in PBEsol, and also from where the other hybrid did, and corrected for its size, with r²SCAN's changes of energy in a larger supercell of 160 atoms", "program": "Our DFT code, after the semilocal runs in VASP 6.6.1, with our own scripts for the search, the relaxations and the size correction", "known_error": "As it's run here, against 9 measured levels of interstitials (all in Si or Ge), this method was 0.23 eV off on average, or 20% of the gap (54% at worst), and mostly too high, where guessing mid-gap is 26% off. Any that it didn't find in the gap (2) count as at its edge. That missed our pass mark, since it lacked over a fifth of the levels. It gave no value for 1 more. The tests of the method as it's run here weren't blind: the calculation, and our rules for which values count, were refined after results on those cases had been seen, though nothing was fitted to them."}, "values": {"host_band_gap_eV": 7.08, "stable_charges": [4, 3, 2, 1, 0, -1, -2, -3], "transition_levels": [{"charges": "+4/+3", "above_valence_band_eV": 1.44, "below_conduction_band_eV": 5.64}, {"charges": "+3/+2", "above_valence_band_eV": 2.38, "below_conduction_band_eV": 4.71}, {"charges": "+2/+1", "above_valence_band_eV": 5.82, "below_conduction_band_eV": 1.26}, {"charges": "+1/0", "above_valence_band_eV": 6.2, "below_conduction_band_eV": 0.88}, {"charges": "0/-1", "above_valence_band_eV": 6.66, "below_conduction_band_eV": 0.42}, {"charges": "-1/-2", "above_valence_band_eV": 6.74, "below_conduction_band_eV": 0.34}, {"charges": "-2/-3", "above_valence_band_eV": 7.01, "below_conduction_band_eV": 0.07}], "capture_of_a_carrier": {"charge_before": 3, "captures": "electron", "zero_phonon_line_eV": 4.71, "relaxation_energy_eV": 2.1, "mean_phonon_energy_meV": null, "huang_rhys_factor": null, "classical_barrier_to_nonradiative_capture_eV": null, "emission_peak_if_radiative_eV": 2.6, "emission_width_at_300_K_eV": 0.95}}}}, "agreement": "The functionals r²SCAN, HSE06 and DD-RSH-CAM agree that this defect can turn positive (a donor level) or negative (an acceptor level), but not on its charges: in r²SCAN it is stable at a charge of +4, +3, +2, +1, 0, −1 and −2; in HSE06 at +4, +3, +2, +1, 0 and −1; in DD-RSH-CAM at +4, +3, +2, +1, 0, −1, −2 and −3. A level counts here however deep it is, and needn't dope the crystal. Of the levels that can be compared, (+2/+1) differs most: r²SCAN, HSE06 and DD-RSH-CAM put it 70%, 75% and 82% of the way up their gaps, and differ by 12% of the gap. These results aren't independent: the hybrids start from r²SCAN's structures and spins, or from each other's, and try no other charge, and r²SCAN takes HSE06's band edges. At a charge of 0 the two hybrids ended in different structures. Each tried the other's only where its notes say so, and no value of r²SCAN's comes from either.", "formation_energy_from_the_elements_in_mid_gap": {"about": "The guest comes from its element at 0 K, and any atom that it replaces returns to its own, so no compound limits their chemical potentials. The Fermi level is in the middle of HSE06's gap, and each method has its own lowest charge there. The elements have r²SCAN's structures and magnetic orders in each method, but for weak moments and moves worth under 0.05 eV, and any change that r²SCAN found in a larger supercell is added in each. Unless it's noted otherwise, the r²SCAN and rev-vdW-DF2 values are VASP's, shifted by our DFT code's difference from it on single points in r²SCAN. The HSE06 value comes from the same code and supercells as its levels, with no dispersion forces. The rev-vdW-DF2 value comes from single points in VASP on r²SCAN's structures and spins, at each charge within 0.5 eV of the lowest in r²SCAN. HSE06's and rev-vdW-DF2's formation energies haven't been checked against measurements. HSE06's value rests on elemental Mn, and a hybrid is poorly suited to a magnetic metal.", "r²SCAN": {"program": "VASP, shifted towards our DFT code", "charge": 2, "energy_eV": 1.59}, "HSE06": {"program": "our DFT code", "charge": 2, "energy_eV": 1.03, "by_charge_with_fermi_level_at_valence_band_top_eV": {"+4": -7.46, "+3": -6.38, "+2": -4.63, "+1": -0.42, "0": 4.44, "−1": 9.53}}, "rev-vdW-DF2": {"program": "VASP, shifted towards our DFT code", "charge": 2, "energy_eV": 2.41}, "agreement": {"on_the_sign": "they agree", "spread_eV": 1.38, "spread_as_percent_of_the_mean_size": 82}}, "explaining_quantities": {"about": "These are for the first supercell, and the charges that came out stable, except those whose energy is only an estimate. Each functional relaxes from the last one's structure, and stops once it's predicted to gain under 8 meV more (16 in r²SCAN, after its first step), so distances may be a few hundredths of an Å off its own minimum, or still the last one's. One k-point can split bonds that should be equal, by as much as 6% for a soft centre in a narrow gap, and so a splitting of that size doesn't show a real distortion. A guest's move off its site may be false too. Orbitals are Kohn–Sham ones at the supercell's one k-point, which misses the band edges, and count from that functional's own valence-band top with no correction for the cell's charge, so they aren't transition levels. The nearest atoms needn't all be bonded.", "host_band_edges_on_r²SCAN's_structure_with_the_mean_potentials_aligned": {"r²SCAN": {"valence_band_top_eV": 0.0, "conduction_band_bottom_eV": 4.67}, "HSE06": {"valence_band_top_eV": -0.74, "conduction_band_bottom_eV": 4.92}}, "host_static_permittivity_in_r²SCAN_principal_values": [12.8, 12.8, 12.8], "r²SCAN": {"moments_and_shares": "within VASP's atomic spheres", "by_charge": {"+4": {"nearest_atoms_Å": {"O": [1.94, 1.94, 1.94, 1.95, 1.95, 1.95]}, "largest_move_of_a_host_atom_Å": 0.48, "the_cell's_moment_μB": 3, "moment_on_the_guest_μB": 2.81, "highest_filled_orbital": {"eV": -0.15, "percent_on_the_guest": 0}, "lowest_empty_orbital": {"eV": 2.46, "percent_on_the_guest": 60}}, "+3": {"nearest_atoms_Å": {"O": [1.94, 1.95, 1.95, 1.95, 2.3, 2.36]}, "largest_move_of_a_host_atom_Å": 0.46, "the_cell's_moment_μB": 4, "moment_on_the_guest_μB": 3.59, "highest_filled_orbital": {"eV": 0.84, "percent_on_the_guest": 50}, "lowest_empty_orbital": {"eV": 2.68, "percent_on_the_guest": 61}}, "+2": {"nearest_atoms_Å": {"O": [1.94, 1.94, 2.09, 2.1]}, "largest_move_of_a_host_atom_Å": 0.25, "the_cell's_moment_μB": 5, "moment_on_the_guest_μB": 4.25, "highest_filled_orbital": {"eV": 1.22, "percent_on_the_guest": 61}, "lowest_empty_orbital": {"eV": 4.01, "percent_on_the_guest": 66}}, "+1": {"nearest_atoms_Å": {"O": [1.9, 1.92, 1.95], "Y": [2.64]}, "largest_move_of_a_host_atom_Å": 0.33, "the_cell's_moment_μB": 4, "moment_on_the_guest_μB": 3.54, "highest_filled_orbital": {"eV": 2.8, "percent_on_the_guest": 72}, "lowest_empty_orbital": {"eV": 4.45, "percent_on_the_guest": 44}}, "0": {"nearest_atoms_Å": {"O": [1.84, 1.84, 2.42], "Y": [2.5]}, "largest_move_of_a_host_atom_Å": 0.24, "the_cell's_moment_μB": 3, "moment_on_the_guest_μB": 2.79, "highest_filled_orbital": {"eV": 3.38, "percent_on_the_guest": 72}, "lowest_empty_orbital": {"eV": 4.55, "percent_on_the_guest": 28}}, "-1": {"nearest_atoms_Å": {"O": [1.83, 1.83], "Y": [2.41, 2.84]}, "largest_move_of_a_host_atom_Å": 0.3, "the_cell's_moment_μB": 2, "moment_on_the_guest_μB": 2.66, "highest_filled_orbital": {"eV": 3.74, "percent_on_the_guest": 33}, "lowest_empty_orbital": {"eV": 4.87, "percent_on_the_guest": 9}}, "-2": {"is_settled": false, "nearest_atoms_Å": {"O": [1.84, 1.84], "Y": [2.41, 2.85]}, "largest_move_of_a_host_atom_Å": 0.3, "the_cell's_moment_μB": 3, "moment_on_the_guest_μB": 2.67, "highest_filled_orbital": {"eV": 3.87, "percent_on_the_guest": 0}, "lowest_empty_orbital": {"eV": 4.83, "percent_on_the_guest": 10}}}}, "HSE06": {"moments_and_shares": "Hirshfeld's and Voronoi's, in our DFT code", "by_charge": {"+4": {"nearest_atoms_Å": {"O": [1.93, 1.93, 1.93, 1.94, 1.94, 1.94]}, "largest_move_of_a_host_atom_Å": 0.48, "the_cell's_moment_μB": 3, "moment_on_the_guest_μB": 2.82, "highest_filled_orbital": {"eV": -0.15, "percent_on_the_guest": 0}, "lowest_empty_orbital": {"eV": 3.74, "percent_on_the_guest": 50}}, "+3": {"nearest_atoms_Å": {"O": [1.94, 1.95, 1.95, 1.95, 2.3, 2.34]}, "largest_move_of_a_host_atom_Å": 0.46, "the_cell's_moment_μB": 4, "moment_on_the_guest_μB": 3.56, "highest_filled_orbital": {"eV": 0.49, "percent_on_the_guest": 31}, "lowest_empty_orbital": {"eV": 4.11, "percent_on_the_guest": 54}}, "+2": {"nearest_atoms_Å": {"O": [1.95, 1.95, 2.09, 2.1]}, "largest_move_of_a_host_atom_Å": 0.24, "the_cell's_moment_μB": 5, "moment_on_the_guest_μB": 4.27, "highest_filled_orbital": {"eV": 0.84, "percent_on_the_guest": 46}, "lowest_empty_orbital": {"eV": 5.45, "percent_on_the_guest": 36}}, "+1": {"nearest_atoms_Å": {"O": [1.91, 1.92, 1.95], "Y": [2.65]}, "largest_move_of_a_host_atom_Å": 0.34, "the_cell's_moment_μB": 4, "moment_on_the_guest_μB": 3.57, "highest_filled_orbital": {"eV": 3.34, "percent_on_the_guest": 66}, "lowest_empty_orbital": {"eV": 5.78, "percent_on_the_guest": 16}}, "0": {"nearest_atoms_Å": {"O": [1.82, 1.83, 2.75], "Y": [2.51]}, "largest_move_of_a_host_atom_Å": 0.37, "the_cell's_moment_μB": 3, "moment_on_the_guest_μB": 2.84, "highest_filled_orbital": {"eV": 3.59, "percent_on_the_guest": 51}, "lowest_empty_orbital": {"eV": 5.59, "percent_on_the_guest": 21}}, "-1": {"nearest_atoms_Å": {"O": [1.84, 1.84], "Y": [2.44, 2.85]}, "largest_move_of_a_host_atom_Å": 0.33, "the_cell's_moment_μB": 2, "moment_on_the_guest_μB": 2.73, "highest_filled_orbital": {"eV": 4.38, "percent_on_the_guest": 25}, "lowest_empty_orbital": {"eV": 5.92, "percent_on_the_guest": 16}}}}, "DD-RSH-CAM": {"moments_and_shares": "Hirshfeld's and Voronoi's, in our DFT code", "by_charge": {"+4": {"nearest_atoms_Å": {"O": [1.91, 1.91, 1.91, 1.92, 1.92, 1.92]}, "largest_move_of_a_host_atom_Å": 0.5, "the_cell's_moment_μB": 3, "moment_on_the_guest_μB": 3.08, "highest_filled_orbital": {"eV": -0.11, "percent_on_the_guest": 1}, "lowest_empty_orbital": {"eV": 5.5, "percent_on_the_guest": 47}}, "+3": {"nearest_atoms_Å": {"O": [1.93, 1.93, 1.93, 1.93, 2.28, 2.31]}, "largest_move_of_a_host_atom_Å": 0.47, "the_cell's_moment_μB": 4, "moment_on_the_guest_μB": 3.71, "highest_filled_orbital": {"eV": 0.14, "percent_on_the_guest": 15}, "lowest_empty_orbital": {"eV": 6.21, "percent_on_the_guest": 53}}, "+2": {"nearest_atoms_Å": {"O": [1.96, 1.96, 2.09, 2.09]}, "largest_move_of_a_host_atom_Å": 0.23, "the_cell's_moment_μB": 5, "moment_on_the_guest_μB": 4.43, "highest_filled_orbital": {"eV": 0.32, "percent_on_the_guest": 29}, "lowest_empty_orbital": {"eV": 7.23, "percent_on_the_guest": 5}}, "+1": {"nearest_atoms_Å": {"O": [1.95, 1.96, 2.08, 2.52]}, "largest_move_of_a_host_atom_Å": 0.22, "the_cell's_moment_μB": 4, "moment_on_the_guest_μB": 4.18, "highest_filled_orbital": {"eV": 4.48, "percent_on_the_guest": 32}, "lowest_empty_orbital": {"eV": 7.32, "percent_on_the_guest": 4}}, "0": {"nearest_atoms_Å": {"O": [1.93, 1.94, 2.12], "Y": [2.67]}, "largest_move_of_a_host_atom_Å": 0.25, "the_cell's_moment_μB": 3, "moment_on_the_guest_μB": 3.94, "highest_filled_orbital": {"eV": 4.83, "percent_on_the_guest": 21}, "lowest_empty_orbital": {"eV": 7.36, "percent_on_the_guest": 4}}, "-1": {"nearest_atoms_Å": {"O": [1.85, 1.85, 2.87], "Y": [2.46]}, "largest_move_of_a_host_atom_Å": 0.36, "the_cell's_moment_μB": 2, "moment_on_the_guest_μB": 3.24, "highest_filled_orbital": {"eV": 4.91, "percent_on_the_guest": 22}, "lowest_empty_orbital": {"eV": 7.48, "percent_on_the_guest": 15}}, "-2": {"nearest_atoms_Å": {"O": [1.85, 1.85, 2.86], "Y": [2.45]}, "largest_move_of_a_host_atom_Å": 0.36, "the_cell's_moment_μB": 3, "moment_on_the_guest_μB": 3.22, "highest_filled_orbital": {"eV": 4.86, "percent_on_the_guest": 0}, "lowest_empty_orbital": {"eV": 7.39, "percent_on_the_guest": 16}}, "-3": {"nearest_atoms_Å": {"O": [1.84, 1.84], "Y": [2.43, 2.85]}, "largest_move_of_a_host_atom_Å": 0.43, "the_cell's_moment_μB": 4, "moment_on_the_guest_μB": 3.41, "highest_filled_orbital": {"eV": 5.52, "percent_on_the_guest": 21}, "lowest_empty_orbital": {"eV": 7.48, "percent_on_the_guest": 3}}}}}, "structure": {"host": {"relaxed_in": "r²SCAN", "relaxed_by": "our DFT code", "cell": {"a": 10.609}, "sites": [["Y", "8a", 0, 0, 0], ["Y", "24d", 0.2826, 0, 0.25], ["O", "48e", 0.0983, 0.1408, 0.6299]], "starting_structure": "a measured one from the Crystallography Open Database"}, "defect_in_r²SCAN": {"supercell_vectors_Å": [[0.0, 0.0, -10.609], [0.0, 10.609, 0.0], [10.609, 0.0, 0.0]], "the_16_nearest_atoms_from_the_guest_by_charge_Å": {"+4": [["O", 0.81, 1.17, 1.31], ["O", -1.32, -0.81, 1.17], ["O", 1.17, -1.31, 0.82], ["O", 1.32, 0.83, -1.17], ["O", -0.82, -1.18, -1.32], ["O", -1.17, 1.32, -0.83], ["Y", -0.02, 0.28, -2.89], ["Y", -2.89, -0.03, -0.28], ["Y", -0.27, -2.89, 0.03], ["Y", 0.03, -0.28, 2.89], ["Y", 2.89, 0.02, 0.28], ["Y", 0.28, 2.89, -0.03], ["O", -3.77, 1.14, 1.31], ["O", 1.31, -3.77, -1.14], ["O", -1.14, 1.31, 3.77], ["O", 3.77, -1.15, -1.31]], "+3": [["O", -1.3, 0.85, 1.17], ["O", -0.85, 1.15, -1.33], ["O", 1.32, -0.84, -1.16], ["O", 0.87, -1.12, 1.34], ["O", -1.31, -1.55, -1.08], ["O", 1.34, 1.58, 1.12], ["Y", 0.27, -2.84, -0.05], ["Y", -2.84, -0.03, -0.33], ["Y", -0.25, 2.86, 0.07], ["Y", 2.85, 0.06, 0.35], ["Y", -0.04, -0.31, -2.88], ["Y", 0.06, 0.34, 2.89], ["O", -3.73, -1.14, 1.3], ["O", 1.15, 1.31, -3.73], ["O", -1.13, -1.28, 3.75], ["O", 3.75, 1.17, -1.28]], "+2": [["O", 1.17, -1.04, -1.14], ["O", 1.17, 1.04, 1.15], ["O", -1.09, 1.33, -1.19], ["O", -1.09, -1.33, 1.19], ["Y", -2.71, 0.0, 0.0], ["O", -1.72, 1.4, 1.58], ["O", -1.72, -1.4, -1.58], ["Y", -0.25, 2.83, 0.38], ["Y", -0.25, -2.83, -0.37], ["Y", -0.28, -0.09, -2.86], ["Y", -0.28, 0.08, 2.86], ["Y", 2.96, 0.0, 0.0], ["O", 0.81, 3.83, -1.27], ["O", 0.81, -3.83, 1.28], ["O", 1.26, 1.34, -3.7], ["O", 1.26, -1.34, 3.7]], "+1": [["O", -0.69, 0.91, 1.52], ["O", 1.59, 0.89, -0.58], ["O", -0.84, -1.44, -1.0], ["Y", -2.51, -0.6, 0.55], ["Y", 0.85, -0.56, -2.44], ["Y", 0.42, 2.69, 0.43], ["Y", 0.46, -2.85, 0.48], ["O", -1.19, -1.99, 1.83], ["O", 2.03, -2.0, -0.98], ["O", 1.76, -1.59, 1.99], ["Y", 0.12, -0.54, 3.15], ["Y", 3.13, -0.55, 0.44], ["O", -0.81, 0.5, -3.44], ["O", -3.33, 0.96, -0.89], ["O", -1.2, 3.41, -0.94], ["Y", -2.16, 2.09, -2.49]], "0": [["O", 1.13, -0.63, 1.31], ["O", -1.38, -0.61, -1.06], ["O", 1.1, 1.72, -1.3], ["Y", -0.13, -2.49, 0.15], ["Y", 2.65, 0.78, 0.2], ["Y", -0.5, 0.79, -2.65], ["Y", -2.83, 0.77, 0.18], ["O", -1.46, 1.87, 1.75], ["Y", 0.16, 0.77, 2.87], ["Y", -0.16, 3.02, 0.18], ["O", 1.49, 2.24, 1.56], ["O", -1.77, 2.26, -1.25], ["O", 1.5, -3.18, -1.23], ["O", 3.59, -0.76, -1.2], ["O", 1.12, -0.29, -3.71], ["O", -1.79, -3.13, 1.54]], "-1": [["O", 1.32, 0.41, 1.2], ["O", -1.31, 0.41, -1.2], ["Y", 0.0, 2.41, -0.01], ["Y", -2.69, -0.91, 0.05], ["Y", 2.7, -0.91, -0.05], ["Y", 0.3, -0.92, 2.71], ["Y", -0.3, -0.92, -2.72], ["O", -1.32, -2.02, 1.59], ["O", 1.32, -2.02, -1.59], ["Y", 0.0, -3.15, -0.01], ["O", 1.63, -2.42, 1.39], ["O", -1.63, -2.42, -1.39], ["O", -1.69, 3.08, 1.4], ["O", 1.69, 3.08, -1.41], ["O", 1.3, 3.4, 1.53], ["O", -1.3, 3.41, -1.54]], "-2, not settled": [["O", 0.41, -1.2, -1.33], ["O", 0.41, 1.19, 1.33], ["Y", 2.41, 0.0, -0.01], ["Y", -0.91, 0.04, -2.7], ["Y", -0.93, -0.06, 2.7], ["O", -2.01, 1.58, -1.31], ["Y", -0.91, 2.71, 0.3], ["Y", -0.92, -2.72, -0.29], ["O", -2.02, -1.61, 1.34], ["Y", -3.16, -0.02, 0.02], ["O", -2.41, -1.39, -1.62], ["O", -2.42, 1.38, 1.63], ["O", 3.07, -1.39, 1.69], ["O", 3.08, 1.4, -1.7], ["O", 3.39, 1.55, 1.3], ["O", 3.4, -1.54, -1.3]]}}}, "notes": {"on all the methods": ["Charges from +5 to −3 were calculated, in a supercell of 80 atoms whose images lie 10.6 Å apart. There, at one mean-value k-point, away from Γ, VASP relaxed 193 defect structures with PBEsol, and then, with r²SCAN, the best at each charge that the defect held. A relaxation stops, often at its first step in the second functional, once it is predicted to gain under 4 meV more in the first or 8 meV in the second (16 after its first step), and that gain is counted. One that runs out of steps may have up to 50 meV left. The size correction (after Kumagai and Oba) uses a static permittivity of 12.8. Of the structures in PBEsol, 108 began from random places, at charges of +5, +4, +3, +2, +1, 0, −1, −2 and −3, and three of these came to no usable end. Where PBEsol left other forms near the best there, the lowest few were relaxed in r²SCAN too. Last, nine in PBEsol began from the best structure of a nearby charge. That stage, with its finds carried to nearby charges, lowered the first supercell's own state by 0.75 eV at +4, 0.21 eV at +3, 0.20 eV at +1 and 0.35 eV at 0. Since the first supercell's size can decide between close structures, one more of them, at a charge of +2, was relaxed in r²SCAN in a larger one too. No clearly lower state came of that.", "Only its likeliest places and some random ones were calculated, so a lower one may have been missed.", "A guest that takes a host atom's site, and leaves that atom between the others, can count as this defect too, but the search often misses such forms. The values aren't compared with those of the two as separate defects, which may cost less.", "Only the nearest neighbours are listed, so longer bonds may be left out.", "Every value leaves out spin–orbit coupling, which in r²SCAN hardly changes the host's gap.", "The host was relaxed with its symmetry kept. On a coarser k-mesh that both codes took, VASP's gap with the supercell's PAW files differs from our DFT code's in HSE06 by −0.007 eV (−0.1%), and in DD-RSH-CAM by −0.018 eV (−0.3%).", "DD-RSH-CAM's share of exact exchange comes from the electronic permittivity in r²SCAN, and wasn't made self-consistent. Fitted to the screening in the random-phase approximation on r²SCAN's bands, its inverse range is 1.37 Å⁻¹.", "The search can still miss a lower structure. In 91 settled defects of a random sample, twelve further random starting structures at each charge that they held lowered the least energy at some Fermi level by over 0.1 eV in 11, in r²SCAN's first supercell. The median of those falls was 0.4 eV (17% of the gap), and the largest 1.9 eV. Counting unstable charges too, 27 of 424 states fell by over 0.1 eV. This record's values include no such further random structures.", "At a charge of +3, +1 and 0, the stage with random starts replaced the search's earlier state, for a gain of under 0.5 eV. That earlier state didn't go on to any larger supercell or hybrid, where it could be the lower. ", "To scale any error here, 0.1 eV is 1.8% of this crystal's gap in HSE06. The tests and other runs of ours that the methods' notes cite mostly used earlier builds of the programs."], "on r²SCAN": ["Aligned by the mean electrostatic potential, HSE06's valence-band top lies 0.74 eV below r²SCAN's, and its conduction-band bottom 0.24 eV above r²SCAN's, whose gap is 4.67 eV with the supercell's settings. Unless it is said below, a deep level stays put while those edges move, so its depth changes by that edge's shift.", "With r²SCAN, VASP also relaxed the states that are stable or nearly so in a larger supercell, of 160 atoms whose images lie 15.0 Å apart, and corrected them likewise. That changed their energies by +0.15 eV at +4, +0.08 eV at +3, +0.02 eV at +2, +0.02 eV at +1, −0.07 eV at 0, −0.06 eV at −1 and +0.07 eV at −2. One more state was run in that cell, but at a charge of −3, a carrier that was held in the first cell didn't stay localised there by our test, which can be too strict, so its energy is less sure. The results include those changes, while the structures and the relaxation that follows a capture are the first cell's. Any other charge takes the change of the nearest one that was repeated. Counting from the valence-band top, the first cell alone gave (+4/+3) at 1.47 eV; (+3/+2) at 1.98 eV; (+2/+1) at 3.95 eV; (+1/0) at 4.75 eV; (0/−1) at 4.92 eV; (−1/−2) at 5.52 eV. A still larger cell might move (−1/−2) by up to as much again, either way.", "At a charge of +3, with four unpaired electrons and 93% of the atoms' spin on one Mn, it has 6 O at 1.94 to 2.36 Å. At a charge of +2, with five unpaired electrons and 90% of the atoms' spin on one Mn, it has 4 O at 1.94 to 2.10 Å. At a charge of +4, with three unpaired electrons and 96% of the atoms' spin on one Mn, it has 6 O at 1.95 Å. At a charge of +1, with four unpaired electrons and 90% of the atoms' spin on one Mn, it has 3 O at 1.90 to 1.95 Å. At a charge of 0, with three unpaired electrons and 92% of the atoms' spin on one Mn, it has 2 O at 1.84 Å.", "At a charge of +3 the defect can capture an electron from the conduction-band bottom, which frees 3.74 eV. The atoms then rearrange, by 27.7 amu^½ Å in mass-weighted distance, and give 1.82 eV to phonons, so the emission peaks at 1.92 eV. Of that relaxation, 0.26 eV is the correction for the cell's size, mostly for the ions' polarisation beyond it. The motion and its forces are only those within the cell. An atom moves by 1.5 Å or more, even to the nearest copy of the final structure. Any error in HSE06's gap passes into these energies. So this capture's relaxation probably includes a step from one well to another, which one pair of parabolas doesn't describe, and no phonon energy, Huang–Rhys factor, barrier or width is given. This isn't the light of a transition within Mn's own d or f shells, which wasn't calculated. The electron is taken from its band's edge, though by this method it first traps itself in this crystal, by perhaps 0.41 eV, which would lower the zero-phonon line by as much. In our tests of an earlier version of this method in GaN, emission peaks were 0.15 to 0.9 eV too low, or 4 to 26% of its gap.", "At a charge of +3 at least one starting structure didn't settle, or moved atoms too far out for this cell, and is left out. Where Mn has a partly filled d or f shell, its levels are less sure, since r²SCAN misplaces such a shell. The spin isn't settled, since in the first supercell, with one unpaired electron the charge of −2 lies only about 0.01 eV higher than with three. That near the conduction-band bottom, and at so high a charge, (−1/−2) may not lie in the gap at all, given the error of the correction for the cell's size.", "With the Fermi level less than 2.03 eV above the valence-band top its energy is below zero, so it would form until it had pushed the Fermi level back.", "At a charge of −3, where it isn't stable, the last carriers may be the band's own, which only so small a cell holds near the defect. The size correction reaches 4.1 eV in the first supercell, so the energy at a charge of +5, +4 and +3 is less sure. The level (−1/−2) lies inside r²SCAN's own conduction band, and would leave the gap if it moved with that edge to HSE06's. By this method, the last electron at a charge of −2 is bound hardly more deeply, if at all, than one that traps itself in the perfect crystal, which gains perhaps 0.41 eV with its self-interaction avoided. So it may belong or pass to the host, and that charge may not be stable. Its structure at a charge of −1 and −2 isn't described here, and may differ by bonds that are broken or made. HSE06 often makes so wide a gap too narrow, by a few tenths of an eV or, in the widest, by over 2 eV, so levels may lie further from one edge or both than is given, and one just inside the true gap may be missed. The edges' error also passes into the formation energies of charged states, and of those with a shallow or localised carrier.", "The chemical potentials rest on energies at 0 K in r²SCAN, by our DFT code, of the elements, the host and any competing phases, each relaxed within its symmetry and searched for lower magnetic states in small cells. Those phases were picked from lists of known and predicted crystals by earlier calculations and learned potentials' estimates, so one may have been missed. Unmeasured cells that seem to be only the host with a little of the guest weren't counted."], "on HSE06": ["Our DFT code then relaxed the perfect cell and 15 of the defect's structures in HSE06, on the same lattice. The perfect cell's atoms hardly moved. The valence-band top and the gap of 5.65 eV are HSE06's by our DFT code for the crystal's own cell, whose atoms were relaxed likewise, but on a k-mesh and with its symmetry kept. That hardly changed the gap.", "At each structure's end our DFT code searched for a lower electronic state, with the net spin free. The atoms were held in that search, so it can miss a state that is lower only once they have moved. For the states that count it found none more than 0.03 eV lower.", "At a charge of +1 the defect was also relaxed from the structure and spin that it has in DD-RSH-CAM, which gave no clearly lower state that it holds tightly. At a charge of 0 the defect was also relaxed from the structure and spin that it has in DD-RSH-CAM, which gave no clearly lower state that it holds tightly.", "With r²SCAN, VASP also relaxed the states that are stable or nearly so in a larger supercell, of 160 atoms whose images lie 15.0 Å apart, and corrected them likewise. That changed their energies by +0.15 eV at +4, +0.08 eV at +3, +0.02 eV at +2, +0.02 eV at +1, −0.07 eV at 0, −0.06 eV at −1 and +0.07 eV at −2. One more state was run in that cell, but at a charge of −3, a carrier that was held in the first cell didn't stay localised there by our test, which can be too strict, so its energy is less sure. HSE06 wasn't run in that cell, and its energies at those charges are given the same changes. A still larger cell might move a level by up to as much again, either way. Any other charge takes the change of the nearest one that was repeated.", "As the Fermi level rises through the gap, the defect's charge goes from +4 to +3, then +2, then +1, then 0, then −1. (+4/+3) lies 1.08 eV above the valence-band top and 4.57 eV below the conduction-band bottom. (+3/+2) lies 1.75 eV above the valence-band top and 3.90 eV below the conduction-band bottom. (+2/+1) lies 4.21 eV above the valence-band top and 1.45 eV below the conduction-band bottom. (+1/0) lies 4.86 eV above the valence-band top and 0.80 eV below the conduction-band bottom. (0/−1) lies 5.09 eV above the valence-band top and 0.56 eV below the conduction-band bottom.", "Counting from the valence-band top, the study from r²SCAN's energies, in the same gap, has (+4/+3) at 1.40 eV; (+3/+2) at 1.91 eV; (+2/+1) at 3.95 eV; (+1/0) at 4.67 eV; (0/−1) at 4.93 eV; (−1/−2) at 5.65 eV.", "At a charge of +3, with four unpaired electrons and 89% of the atoms' spin on one Mn, it has 6 O at 1.94 to 2.34 Å. At a charge of +4, with three unpaired electrons and 94% of the atoms' spin on one Mn, it has 6 O at 1.93 Å. At a charge of +2, with five unpaired electrons and 85% of the atoms' spin on one Mn, it has 4 O at 1.95 to 2.10 Å. At a charge of +1, with four unpaired electrons and 87% of the atoms' spin on one Mn, it has 3 O at 1.91 to 1.95 Å. At a charge of 0, with three unpaired electrons and 90% of the atoms' spin on one Mn, it has 2 O at 1.82 Å.", "The defect's own relaxation in HSE06 gained 0.08 eV at +5, 0.04 eV at +4, 0.02 eV at +3, 0.01 eV at +2, 0.01 eV at +1, 0.11 eV at 0, 0.02 eV at −1, 0.02 eV at −2 and 0.03 eV at −3.", "At a charge of +3 the defect can capture an electron from the conduction-band bottom, which frees 3.90 eV. The atoms then rearrange, by 27.7 amu^½ Å in mass-weighted distance, and give 1.92 eV to phonons, so the emission peaks at 1.98 eV. Of that relaxation, 0.25 eV is the correction for the cell's size, mostly for the ions' polarisation beyond it. The motion and its forces are only those within the cell. An atom moves by 1.5 Å or more, even to the nearest copy of the final structure. Any error in HSE06's gap passes into these energies. So this capture's relaxation probably includes a step from one well to another, which one pair of parabolas doesn't describe, and no phonon energy, Huang–Rhys factor, barrier or width is given. This isn't the light of a transition within Mn's own d or f shells, which wasn't calculated. This hybrid's light, as it's calculated here, wasn't checked against measurement.", "At a charge of +3 at least one starting structure didn't settle, or moved atoms too far out for this cell, and is left out. Where Mn has a partly filled d or f shell, its levels are less sure, since its starting structures and spins come from semilocal functionals, and a hybrid too can misplace such a shell.", "The charge 0 is stable by only 0.11 eV, which is within this method's error, so it may not be stable at all. HSE06 often makes so wide a gap too narrow, by a few tenths of an eV or, in the widest, by over 2 eV, so levels may lie further from one edge or both than is given, and one just inside the true gap may be missed."], "on DD-RSH-CAM": ["Our DFT code then relaxed the perfect cell and 15 of the defect's structures in DD-RSH-CAM, on the same lattice. The perfect cell's atoms moved by up to 0.01 Å, which gained 0.03 eV, and the defect's structures were given the same moves beforehand. The valence-band top and the gap of 7.08 eV are DD-RSH-CAM's by our DFT code for the crystal's own cell, whose atoms were relaxed likewise, but on a k-mesh and with its symmetry kept. That hardly changed the gap. DD-RSH-CAM's share of exact exchange falls from 100% at short range to 27% at long range, which is the inverse of the crystal's electronic permittivity, and is half way between at 0.3 Å.", "At each structure's end our DFT code searched for a lower electronic state, with the net spin free. The atoms were held in that search, so it can miss a state that is lower only once they have moved. For the states that count it found none more than 0.03 eV lower.", "At a charge of +1 the defect was also relaxed from the structure and spin that it has in HSE06, which gave no clearly lower state that it holds tightly. At a charge of 0 the defect was also relaxed from the structure and spin that it has in HSE06, which gave no clearly lower state that it holds tightly.", "With r²SCAN, VASP also relaxed the states that are stable or nearly so in a larger supercell, of 160 atoms whose images lie 15.0 Å apart, and corrected them likewise. That changed their energies by +0.15 eV at +4, +0.08 eV at +3, +0.02 eV at +2, +0.02 eV at +1, −0.07 eV at 0, −0.06 eV at −1 and +0.07 eV at −2. One more state was run in that cell, but at a charge of −3, a carrier that was held in the first cell didn't stay localised there by our test, which can be too strict, so its energy is less sure. DD-RSH-CAM wasn't run in that cell, and its energies at those charges are given the same changes. A still larger cell might move a level by up to as much again, either way. Any other charge takes the change of the nearest one that was repeated.", "As the Fermi level rises through the gap, the defect's charge goes from +4 to +3, then +2, then +1, then 0, then −1, then −2, then −3. (+4/+3) lies 1.44 eV above the valence-band top and 5.64 eV below the conduction-band bottom. (+3/+2) lies 2.38 eV above the valence-band top and 4.71 eV below the conduction-band bottom. (+2/+1) lies 5.82 eV above the valence-band top and 1.26 eV below the conduction-band bottom. (+1/0) lies 6.20 eV above the valence-band top and 0.88 eV below the conduction-band bottom. (0/−1) lies 6.66 eV above the valence-band top and 0.42 eV below the conduction-band bottom. (−1/−2) lies 6.74 eV above the valence-band top and 0.34 eV below the conduction-band bottom. (−2/−3) lies 7.01 eV above the valence-band top and 0.07 eV below the conduction-band bottom.", "Counting from the valence-band top, the study from r²SCAN's energies, in HSE06's gap of 5.7 eV, has (+4/+3) at 1.40 eV; (+3/+2) at 1.91 eV; (+2/+1) at 3.95 eV; (+1/0) at 4.67 eV; (0/−1) at 4.93 eV; (−1/−2) at 5.65 eV. That puts (+4/+3) 4.26 eV, (+3/+2) 3.74 eV, (+2/+1) 1.71 eV, (+1/0) 0.99 eV, (0/−1) 0.73 eV and (−1/−2) 0.00 eV below HSE06's conduction-band bottom.", "At a charge of +3, with four unpaired electrons and 93% of the atoms' spin on one Mn, it has 6 O at 1.93 to 2.31 Å. At a charge of +4, with three unpaired electrons and 93% of the atoms' spin on one Mn, it has 6 O at 1.91 Å. At a charge of +2, with five unpaired electrons and 89% of the atoms' spin on one Mn, it has 4 O at 1.96 to 2.09 Å. At a charge of +1, with four unpaired electrons and 87% of the atoms' spin on one Mn, it has 3 O at 1.95 to 2.08 Å. At a charge of 0, with three unpaired electrons and 79% of the atoms' spin on one Mn, it has 3 O at 1.93 to 2.12 Å.", "The defect's own relaxation in DD-RSH-CAM gained 0.97 eV at +5, 0.11 eV at +4, 0.06 eV at +3, 0.03 eV at +2, 0.21 eV at +1, 0.47 eV at 0, 0.08 eV at −1, 0.06 eV at −2 and 0.12 eV at −3.", "At a charge of +3 the defect can capture an electron from the conduction-band bottom, which frees 4.71 eV. The atoms then rearrange, by 27.8 amu^½ Å in mass-weighted distance, and give 2.10 eV to phonons, so the emission peaks at 2.60 eV. Of that relaxation, 0.25 eV is the correction for the cell's size, mostly for the ions' polarisation beyond it. The motion and its forces are only those within the cell. An atom moves by 1.5 Å or more, even to the nearest copy of the final structure. Any error in DD-RSH-CAM's gap passes into these energies. One pair of parabolas doesn't describe so long a move, so the phonons' energy, the Huang–Rhys factor and the barrier can't be trusted. This isn't the light of a transition within Mn's own d or f shells, which wasn't calculated. This hybrid's light, as it's calculated here, wasn't checked against measurement.", "At a charge of +3 at least one starting structure didn't settle, or moved atoms too far out for this cell, and is left out. Where Mn has a partly filled d or f shell, its levels are less sure, since its starting structures and spins come from semilocal functionals, and a hybrid too can misplace such a shell. That near the conduction-band bottom, and at so high a charge, (−2/−3) may not lie in the gap at all, given the error of the correction for the cell's size.", "The charge −1 is stable by only 0.04 eV, which is within this method's error, so it may not be stable at all. In the study in r²SCAN, the last electron at a charge of −2 and −3 is bound hardly more deeply, if at all, than one that traps itself in the perfect crystal, which gains perhaps 0.41 eV with its self-interaction avoided. So it may belong or pass to the host, and those charges may not be stable. In our tests on oxides of Zn, Cd or main-group metals, DD-RSH-CAM's gap was usually wider than the measured one, in nine of them by 0.7 eV on average. So this gap may be too wide, and levels may lie nearer one edge or both than is given."]}, "run_times": ["HSE06 single point, with a search for lower states, in our DFT code, 2 runs (80 to 81 atoms): 388 to 770 s each on 8 vCPUs (AMD EPYC, Intel Xeon).", "HSE06 relaxation, with a search for lower states, in our DFT code, 17 runs (80 to 81 atoms): 232 to 7,795 s each on 8 vCPUs (AMD EPYC, Intel Xeon).", "HSE06 band edges of the host in our DFT code (40 atoms): 54 s on 16 vCPUs (AMD EPYC).", "HSE06 relaxation of the host's own cell in our DFT code (40 atoms): 318 s on 8 vCPUs (Intel Xeon).", "HSE06 band edges of the host in our DFT code (40 atoms): 151 s on 8 vCPUs (Intel Xeon).", "DD-RSH-CAM single point, with a search for lower states, in our DFT code, 2 runs (80 to 81 atoms): 528 to 2,023 s each on 8 vCPUs (AMD EPYC, Intel Xeon).", "DD-RSH-CAM relaxation, with a search for lower states, in our DFT code, 17 runs (80 to 81 atoms): 414 to 11,321 s each on 8 vCPUs (AMD EPYC, Intel Xeon).", "DD-RSH-CAM band edges of the host in our DFT code (40 atoms): 93 s on 16 vCPUs (AMD EPYC).", "DD-RSH-CAM relaxation of the host's own cell in our DFT code (40 atoms): 278 s on 8 vCPUs (AMD EPYC).", "DD-RSH-CAM band edges of the host in our DFT code (40 atoms): 675 s on 8 vCPUs (Intel Xeon).", "HSE06 single point of a reference in our DFT code (29 atoms): 1,838 s on 8 vCPUs (AMD EPYC).", "r²SCAN single point, with a search for lower states, in our DFT code, 8 runs (80 to 81 atoms): 51 to 353 s each on 8 vCPUs (AMD EPYC, Intel Xeon).", "r²SCAN single point of a reference in our DFT code (29 atoms): 104 s on 8 vCPUs (AMD EPYC)."]}